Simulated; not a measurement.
{"formula": "CsAl(SO4)2", "space_group": "P-3m1", "property": "infrared spectrum", "method": {"name": "r²SCAN, from the harmonic vibrations at Γ and the Born charges", "program": "dft", "known_error": "In our tests of r²SCAN on 200 measured infrared and Raman lines of 41 crystals, half of the frequencies were within 1.6% and nine in ten within 7%, soft ones worst, but no intensity was compared with a measurement."}, "notes": ["By symmetry, the optical modes are 4A1g + 5Eg, seen in Raman spectra alone; 5A2u + 6Eu, seen in infrared spectra alone; and A1u + A2g, seen in neither.", "Only a few kinds of bond are examined in naming a mode's motion, so it may also stretch others.", "The lines are at their harmonic, transverse frequencies, and a negative one is imaginary. Stability away from Γ wasn't calculated. Intensities are areas, averaged over directions and for a mole of the formula as it's written. A relative one has the largest as 100, and is null where symmetry forbids the line. Brackets give the direction of the field that is absorbed. Only the main shares of the kinetic energy are given.", "The remaining notes are on the crystal's structure and ground state.", "The gap in r²SCAN is typically 20 to 30% too narrow, by our tests."], "caution": "Some of these results are doubtful; see the notes after them.", "structure": {"cell": {"a": 5.01, "c": 8.535}, "sites": [["Cs", "1a", 0, 0, 0], ["Al", "1b", 0, 0, 0.5], ["S", "2d", "1/3", "2/3", 0.3111], ["O", "2d", "1/3", "2/3", 0.1412], ["O", "6i", 0.1731, 0.8269, 0.3687]], "relaxed_in": "r²SCAN", "starting_structure": "a calculated one from the Materials Cloud three-dimensional crystals database, as copied in the data set Massive Atomic Diversity"}, "values": {"infrared_active_lines": 11, "strongest_line_cm-1": null, "as_calculated_for_the_unstable_structure": {"strongest_line_cm-1": 1152, "its_intensity_km_per_mol": 4118, "total_intensity_km_per_mol": 8607, "highest_polar_longitudinal_frequency_cm-1": 1305, "lines": [{"frequency_cm-1": -135, "symmetry": "A2g", "relative_intensity": null, "raman_active": false, "kinetic_energy": "O 100%", "motion": "turns SO₄ groups"}, {"frequency_cm-1": -93, "symmetry": "Eg", "relative_intensity": null, "raman_active": true, "kinetic_energy": "O 94%", "motion": "turns SO₄ groups"}, {"frequency_cm-1": 71, "symmetry": "Eu (⊥ c)", "relative_intensity": 0, "raman_active": false, "kinetic_energy": "Cs 61%, O 24%"}, {"frequency_cm-1": 73, "symmetry": "A2u (∥ c)", "relative_intensity": 1, "raman_active": false, "kinetic_energy": "Cs 62%, O 24%"}, {"frequency_cm-1": 124, "symmetry": "A1u", "relative_intensity": null, "raman_active": false, "kinetic_energy": "O 100%", "motion": "turns SO₄ groups"}, {"frequency_cm-1": 184, "symmetry": "Eu (⊥ c)", "relative_intensity": 0, "raman_active": false, "kinetic_energy": "O 97%", "motion": "turns SO₄ groups"}, {"frequency_cm-1": 187, "symmetry": "Eg", "relative_intensity": null, "raman_active": true, "kinetic_energy": "O 79%, S 21%", "motion": "shifts SO₄ groups"}, {"frequency_cm-1": 257, "symmetry": "A1g", "relative_intensity": null, "raman_active": true, "kinetic_energy": "O 63%, S 37%", "motion": "shifts SO₄ groups"}, {"frequency_cm-1": 352, "symmetry": "Eu (⊥ c)", "relative_intensity": 46, "raman_active": false, "kinetic_energy": "Al 72%, O 27%", "motion": "stretches Al–O"}, {"frequency_cm-1": 419, "symmetry": "Eu (⊥ c)", "relative_intensity": 1, "raman_active": false, "kinetic_energy": "O 98%", "motion": "bends SO₄ groups"}, {"frequency_cm-1": 458, "symmetry": "Eg", "relative_intensity": null, "raman_active": true, "kinetic_energy": "O 100%", "motion": "bends SO₄ groups"}, {"frequency_cm-1": 477, "symmetry": "A2u (∥ c)", "relative_intensity": 12, "raman_active": false, "kinetic_energy": "Al 86%", "motion": "stretches Al–O"}, {"frequency_cm-1": 573, "symmetry": "A2u (∥ c)", "relative_intensity": 3, "raman_active": false, "kinetic_energy": "O 72%, S 26%", "motion": "bends SO₄ groups"}, {"frequency_cm-1": 594, "symmetry": "A1g", "relative_intensity": null, "raman_active": true, "kinetic_energy": "O 81%, S 19%", "motion": "bends SO₄ groups"}, {"frequency_cm-1": 629, "symmetry": "Eg", "relative_intensity": null, "raman_active": true, "kinetic_energy": "O 67%, S 33%", "motion": "bends SO₄ groups"}, {"frequency_cm-1": 664, "symmetry": "Eu (⊥ c)", "relative_intensity": 0, "raman_active": false, "kinetic_energy": "O 56%, S 31%", "motion": "bends SO₄ groups"}, {"frequency_cm-1": 1102, "symmetry": "Eg", "relative_intensity": null, "raman_active": true, "kinetic_energy": "O 61%, S 39%", "motion": "stretches S–O antisymmetrically"}, {"frequency_cm-1": 1115, "symmetry": "A2u (∥ c)", "relative_intensity": 2, "raman_active": false, "kinetic_energy": "O 97%", "motion": "stretches S–O symmetrically"}, {"frequency_cm-1": 1119, "symmetry": "A1g", "relative_intensity": null, "raman_active": true, "kinetic_energy": "O 98%", "motion": "stretches S–O symmetrically"}, {"frequency_cm-1": 1152, "symmetry": "Eu (⊥ c)", "relative_intensity": 100, "raman_active": false, "kinetic_energy": "O 61%, S 38%", "motion": "stretches S–O antisymmetrically"}, {"frequency_cm-1": 1216, "symmetry": "A2u (∥ c)", "relative_intensity": 42, "raman_active": false, "kinetic_energy": "O 57%, S 43%", "motion": "stretches S–O antisymmetrically"}, {"frequency_cm-1": 1305, "symmetry": "A1g", "relative_intensity": null, "raman_active": true, "kinetic_energy": "O 57%, S 43%", "motion": "stretches S–O antisymmetrically"}]}}, "ground_state": {"method": "r²SCAN", "program": "dft", "energy_above_hull_meV_per_atom": 31, "magnetic_order": "none"}, "notes_on_the_results": {"notes": ["No line or strength counts as a value, since the structure is unstable.", "The Born charges, as means over directions and each element's atoms, are 1.33 for Cs, 3.68 for Al, 3.70 for S and −1.55 for O. A line's dipole needn't follow from the mean Born charges, since their principal values run from −2.96 to −0.92 for O.", "An imaginary frequency means that in r²SCAN the crystal would distort along that vibration. Moving the atoms along the vibration at 135i cm⁻¹ would lower the space group to P-3.", "The remaining notes are on the crystal's structure and ground state.", "The crystal lies 31 meV per atom above another structure of this formula, one from OQMD in space group P-3."]}, "run_times": {"this_property": ["r²SCAN DFPT Γ-point phonons, permittivity and Born charges with their ground state (12 atoms, 75 k-points, further k-points of its own for the field's response): 42 s on 16 vCPUs (Intel Xeon)."]}}